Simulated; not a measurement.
{"material": "amorphous HfSiO₄", "defect": "Ge in place of Si", "method": "These results are calculated by density functional theory, in the hybrid HSE06 unless a key names another functional. The film is modelled by 6 periodic cells, with no surface, which were chosen from 8 for a low energy, a wide gap and few dangling bonds. First the learned potential PET-MAD-S 1.6 quenched them from the melt at about 70 K/ps, with springs to keep hot anions from pairing. r²SCAN then aged each by keeping whichever of over 100 local disturbances lowered it, and r²SCAN+rVV10 relaxed it to zero stress. Plain r²SCAN then relaxed its atoms once more. Each site is a random Si atom of a cell. The film only relaxes about the defect, and isn't melted or annealed with it, so an impurity that was there during growth may be bonded otherwise. Our plane-wave PAW DFT code relaxed each charge at fixed volume and spin, first in r²SCAN (500 eV) from distorted starts and from the neighbouring charges' structures, and then in HSE06 (450 eV) from the best of those, at Γ. Spin–orbit coupling and zero-point motion are left out. Charged cells have Kumagai and Oba's correction, and vertical levels that of Gake et al., both in our own code, with the film's dielectric constants from perturbation theory in r²SCAN, at Γ in one to three of its cells.", "known_error": "In our tests, mostly on vacancies, H and main-group guests in oxides and nitrides, a site's thermodynamic level in HSE06 moved by 0.05 eV in VASP at the same structures (root mean square), by 0.2 in a cell four times as large, and by 0.2 with 60% more starts, which moved a mean of six sites by 0.1. Most hardly moved, and a few by 1 eV or more. Those starts moved HSE06's vertical levels by 0.4 eV, and formation energies in both HSE06 and r²SCAN by 0.2, apart from two sites in Si₃N₄. Where we compared them, HSE06's gaps of such cells lay from about 1.5 eV under measured ones (SiO₂ and AlN) to about 1 over (Nb₂O₅), so whether a level near an edge is in a real film's gap isn't settled.", "check_against_measurements": "In HSE06, eleven vertical levels in amorphous oxides were 0.9 eV from measured absorption, photoemission and detrapping energies (root mean square), which misses our bar of 0.6, though an absorption also has the attraction that these leave out. The error in a change was 1.2 eV, against 2.1 for predicting none. HSE06's thermodynamic levels in two silicate glasses failed against redox potentials in melts: under 80% of pairs were in order, and changes were worse than predicting none. A melt compensates each charge and these cells don't, and the errors follow the defect's charge, by about 1 eV for each unit.", "definitions": "A level is the Fermi level at which two relaxed charges are equal in energy, whatever barrier lies between them. A vertical level keeps the atoms of its first charge, and has no attraction between electron and hole. Each method's edges are its own highest filled and lowest empty levels of the same cell with nothing added. They can be tail states, and they and the film's own traps can lie on the miscoordinated atoms that a fast quench leaves. U is the level at which a charge gains an electron less that at which it loses one. It is given only at sites where every carrier is on or beside the defect, and the spin on the Ge changes in both steps with no bond between anions made or broken, so its mean needn't be the difference of the mean levels. A carrier counts as spread if under about half of it lies in a sphere of 15 atoms' volume. So small a cell can't hold a shallow, hydrogen-like state. A state with no unpaired electron is spin-restricted. Each method has its own state of each charge, which is the lowest that it found, except that one with a spread carrier has to be 0.7 eV lower to count, and one with a carrier trapped elsewhere 0.5 eV. Charges that weren't tried can be lower, as the film itself can trap further carriers. A bond is any contact within 0.45 Å of the covalent radii's sum that no third atom bridges at over 80°. Formation energies have the Fermi level at the method's own valence edge, and exchange atoms with Ge and Si. They leave out what the glass itself gained, where undoing the defect shows a gain. If the Ge held all the change, its formal valence would be the charge plus 4. An atom's spin or share is that in its Voronoi cell.", "charges_tried": ["+1", "0", "−1", "−2"], "site": "1 of 6", "place_angstrom": [0.91, 9.81, 3.16], "bonds_of_the_Si_that_was_there_in_r2scan": "O at 1.60, O at 1.61, O at 1.64, O at 1.65 Å", "the_host_cells_atoms_by_number_of_bonds_in_r2scan": {"Hf": {"5": 2, "6": 12, "7": 2, "8": 2}, "O": {"2": 36, "3": 31, "4": 5}, "Si": {"4": 17, "5": 1}}, "structure_before_relaxing_made_from_the_r2scan_host": {"lattice_angstrom": [[11.572, 0.355, 0.356], [0.357, 11.033, -0.283], [0.352, -0.285, 11.253]], "positions_angstrom": {"Hf1": [3.25, 3.2, 6.67], "Hf2": [8.77, 5.44, 6.01], "Hf3": [0.59, 6.2, 6.61], "Hf4": [2.67, 8.62, 6.15], "Hf5": [2.84, 6.57, 9.41], "Hf6": [0.67, 9.71, -0.12], "Hf7": [3.5, 2.41, 3.36], "Hf8": [0.32, 1.63, 1.77], "Hf9": [6.57, 3.13, 6.55], "Hf10": [3.47, 0.75, 0.31], "Hf11": [0.49, 3.52, 4.79], "Hf12": [5.27, 6.72, 6.67], "Hf13": [10.59, 7.65, 10.1], "Hf14": [1.68, 0.74, 9.2], "Hf15": [11.48, 4.37, 10.07], "Hf16": [1.31, 0.48, 5.88], "Hf17": [6.05, 4.79, 9.26], "Hf18": [9.54, 1.51, 6.75], "O19": [0.95, 11.45, 3.17], "O20": [2.25, 2.2, 5.0], "O21": [1.36, 9.3, 1.7], "O22": [9.23, 7.22, 6.86], "O23": [10.44, 0.63, 1.52], "O24": [2.72, 4.37, 1.02], "O25": [3.57, 7.61, -0.39], "O26": [12.03, 2.6, 9.55], "O27": [6.79, 7.86, 6.3], "O28": [2.51, 6.87, 7.48], "O29": [1.27, 7.74, 10.05], "O30": [8.77, 8.81, 4.76], "O31": [7.35, 1.3, 6.93], "O32": [4.82, 6.25, 8.56], "O33": [0.79, 5.78, 1.98], "O34": [4.19, 7.6, 5.08], "O35": [7.98, 6.93, 1.69], "O36": [8.7, 7.55, 10.51], "O37": [-0.24, 2.93, 3.08], "O38": [8.14, 6.01, 4.29], "O39": [10.87, 5.4, 5.78], "O40": [4.35, 8.7, 7.47], "O41": [11.38, 2.32, 6.17], "O42": [5.96, 10.83, 7.88], "O43": [2.33, 1.64, 7.45], "O44": [4.88, 3.63, 7.69], "O45": [1.59, -0.82, 7.57], "O46": [10.54, 9.04, 8.75], "O47": [7.94, 2.31, 10.97], "O48": [0.63, 8.27, 6.69], "O49": [7.37, 4.51, 2.29], "O50": [1.61, 0.21, 11.35], "O51": [9.88, 5.38, 2.55], "O52": [4.13, 5.16, 5.46], "O53": [1.75, 9.58, 4.54], "O54": [8.53, -0.8, 2.84], "O55": [9.13, 0.39, 5.13], "O56": [3.86, 10.68, 9.33], "O57": [8.26, 9.83, 7.06], "O58": [7.31, 3.33, 8.68], "O59": [2.26, 4.65, 9.83], "O60": [8.8, 3.46, 6.42], "O61": [4.78, 4.02, 10.45], "O62": [3.35, 6.24, 2.9], "O63": [3.01, 2.12, 10.37], "O64": [1.59, 4.37, 6.51], "O65": [11.44, 6.11, 8.83], "O66": [4.05, 9.95, 0.64], "O67": [9.31, 1.62, 8.73], "O68": [11.15, 5.99, 11.46], "O69": [11.04, 9.53, 3.81], "O70": [12.18, 10.65, 9.55], "O71": [4.76, 1.98, 5.74], "O72": [7.08, 1.96, 2.25], "O73": [11.33, 11.1, 6.94], "O74": [7.05, 5.64, 10.69], "O75": [2.15, 4.15, 3.54], "O76": [9.59, 4.01, 9.84], "O77": [5.38, 1.24, 0.36], "O78": [3.33, -0.32, 5.83], "O79": [6.33, 10.63, 5.29], "O80": [10.3, 9.41, 0.4], "O81": [6.86, 3.3, 4.59], "O82": [6.02, 8.14, 0.68], "O83": [4.99, 3.48, 2.77], "O84": [5.7, 8.91, 9.7], "O85": [4.37, 0.65, 3.6], "O86": [2.46, 1.77, 1.84], "O87": [7.9, 0.17, 0.53], "O88": [1.85, 6.72, 5.0], "O89": [11.48, 3.96, 0.87], "O90": [6.81, 5.27, 6.91], "Si91": [6.59, 3.31, 3.01], "Si92": [7.07, 10.86, 6.71], "Si93": [3.26, 3.67, 10.72], "Si94": [2.26, 5.2, 2.3], "Si95": [9.12, -0.37, 1.41], "Si96": [11.12, 5.43, 1.56], "Si97": [4.96, 9.76, 8.54], "Si98": [8.31, 8.41, 6.26], "Si99": [9.52, 10.05, 4.04], "Si100": [4.74, 8.7, -0.11], "Si101": [7.26, 7.19, 0.26], "Si102": [11.75, 9.94, 8.05], "Si103": [6.94, 1.49, 0.7], "Si104": [8.58, 2.77, 9.56], "Si105": [3.35, 6.29, 4.53], "Si106": [4.61, 0.39, 5.17], "Si107": [8.31, 5.74, 2.7], "Ge108": [0.91, 9.81, 3.16]}}, "gap_in_hse06_ev": 5.88, "gap_in_r2scan_ev": 4.72, "levels": [{"charges": "+1/0", "above_valence_edge_in_hse06_ev": 0.82, "below_conduction_edge_in_hse06_ev": 5.06, "above_valence_edge_in_r2scan_ev": 0.05, "notes_on_hse06": ["Here a carrier lies mainly on the film's atoms beyond the defect's first neighbours at charge +1, in a trap that the film has anyway or that the defect made."]}, {"charges": "0/−1", "above_valence_edge_in_hse06_ev": 5.18, "below_conduction_edge_in_hse06_ev": 0.7, "above_valence_edge_in_r2scan_ev": 4.21}, {"charges": "−1/−2", "above_valence_edge_in_hse06_ev": 3.68, "below_conduction_edge_in_hse06_ev": 2.2, "above_valence_edge_in_r2scan_ev": 2.86}, {"charges": "0/−2", "above_valence_edge_in_hse06_ev": 4.43, "below_conduction_edge_in_hse06_ev": 1.45, "above_valence_edge_in_r2scan_ev": 3.54}], "vertical_levels": [{"from_charge": "−1", "to_charge": "0", "above_valence_edge_in_hse06_ev": 2.22, "below_conduction_edge_in_hse06_ev": 3.66}, {"from_charge": "−1", "to_charge": "−2", "above_valence_edge_in_hse06_ev": 6.07, "below_conduction_edge_in_hse06_ev": -0.19, "notes_on_hse06": ["Here it lies within the conduction band."]}, {"from_charge": "−2", "to_charge": "−1", "above_valence_edge_in_hse06_ev": 1.75, "below_conduction_edge_in_hse06_ev": 4.13}], "u_by_charge_in_hse06_ev": {"−1": -1.5}, "states_in_hse06": [{"charge": "+1", "unpaired_electrons": 1, "carriers": "some trapped elsewhere in the film", "lowest_of_the_charges_tried_at_fermi_levels": "below 0.82 eV", "formation_energy_in_r2scan_ev": 3.78, "correction_included_in_hse06_ev": 0.24, "bonds_of_the_added_Ge": "O at 1.72, O at 1.72, O at 1.75, O at 1.77 Å", "atoms_with_most_spin": [{"atom": "O46", "spin": 0.82, "from_the_added_atom_angstrom": 5.6, "bonds": "Si at 1.74, Hf at 2.19 Å"}, {"atom": "O48", "spin": 0.14, "from_the_added_atom_angstrom": 4.0, "bonds": "Si at 1.68, Hf at 2.10, Hf at 2.26 Å"}], "other_minima": [{"uncorrected_energy_over_this_in_hse06_ev": 0.08, "unpaired_electrons": 1}, {"uncorrected_energy_over_this_in_hse06_ev": 0.86, "unpaired_electrons": 1, "carriers": "on or beside the defect"}], "unpaired_electrons_tried_in_either_method": [1], "starts": {"HSE06": 3, "r²SCAN": 9}, "largest_force_ev_per_angstrom": 0.044, "relaxed_positions_of_atoms_that_moved_over_0.15_angstrom": {"Hf13": [10.64, 7.53, 10.22], "O21": [1.39, 9.16, 1.6], "O48": [0.54, 8.26, 6.84], "O53": [1.71, 9.57, 4.69], "O69": [10.94, 9.32, 3.81]}}, {"charge": "0", "unpaired_electrons": 0, "lowest_of_the_charges_tried_at_fermi_levels": "above 0.82 eV and below 4.43 eV", "formation_energy_in_r2scan_ev": 3.83, "bonds_of_the_added_Ge": "O at 1.71, O at 1.72, O at 1.75, O at 1.76 Å", "unpaired_electrons_tried_in_either_method": [0], "starts": {"HSE06": 1, "r²SCAN": 9}, "largest_force_ev_per_angstrom": 0.031, "relaxed_positions_of_atoms_that_moved_over_0.15_angstrom": {"O21": [1.37, 9.15, 1.59], "O69": [10.95, 9.33, 3.84]}}, {"charge": "−1", "unpaired_electrons": 1, "carriers": "on or beside the defect", "formation_energy_in_r2scan_ev": 8.04, "correction_included_in_hse06_ev": 0.1, "bonds_of_the_added_Ge": "O at 1.77, O at 1.83, O at 1.85, O at 1.91 Å", "atoms_with_most_spin": [{"atom": "Ge108", "spin": 0.56}, {"atom": "O21", "spin": 0.13, "from_the_added_atom_angstrom": 1.8, "bonds": "Ge at 1.85, Hf at 1.95, Hf at 2.30 Å"}, {"atom": "O53", "spin": 0.13, "from_the_added_atom_angstrom": 1.8, "bonds": "Ge at 1.83, Hf at 1.96, Hf at 2.09 Å"}], "other_minima": [{"uncorrected_energy_over_this_in_hse06_ev": 0.19, "unpaired_electrons": 1}], "unpaired_electrons_tried_in_either_method": [1], "starts": {"HSE06": 2, "r²SCAN": 13}, "largest_force_ev_per_angstrom": 0.022, "relaxed_positions_of_atoms_that_moved_over_0.15_angstrom": {"Hf4": [2.61, 8.62, 6.44], "Hf6": [0.5, 9.81, -0.33], "Hf7": [3.49, 2.61, 3.22], "Hf8": [0.46, 1.1, 1.99], "O19": [1.21, 11.28, 3.47], "O20": [2.35, 2.32, 4.93], "O21": [1.33, 9.91, 1.43], "O33": [0.85, 5.97, 1.81], "O34": [4.09, 7.67, 5.2], "O37": [-0.1, 2.66, 3.04], "O43": [2.43, 1.75, 7.45], "O45": [1.82, -0.65, 7.59], "O46": [10.24, 9.13, 8.82], "O48": [0.61, 8.24, 7.06], "O49": [7.55, 4.45, 2.31], "O50": [1.56, 0.28, 11.2], "O51": [10.0, 5.48, 2.61], "O53": [1.62, 9.49, 4.99], "O55": [9.29, 0.32, 5.09], "O59": [2.19, 4.73, 9.95], "O61": [4.69, 4.15, 10.44], "O66": [4.17, 10.02, 0.71], "O68": [11.02, 6.15, 11.44], "O69": [11.08, 9.35, 3.65], "O70": [12.1, 10.71, 9.42], "O71": [4.87, 2.03, 5.85], "O75": [2.06, 4.28, 3.53], "O78": [3.38, -0.19, 5.58], "O83": [5.06, 3.67, 2.77], "O85": [4.54, 0.97, 3.55], "O87": [7.76, 0.12, 0.58], "O89": [11.48, 4.18, 0.77], "Si96": [11.13, 5.58, 1.49], "Si102": [11.45, 9.91, 8.11], "Si106": [4.7, 0.54, 5.08], "Ge108": [1.23, 9.39, 3.2]}}, {"charge": "−2", "unpaired_electrons": 0, "carriers": "on or beside the defect", "lowest_of_the_charges_tried_at_fermi_levels": "above 4.43 eV", "formation_energy_in_r2scan_ev": 10.9, "correction_included_in_hse06_ev": 0.46, "bonds_of_the_added_Ge": "O at 1.81, O at 1.93, O at 1.94 Å", "unpaired_electrons_tried_in_either_method": [0, 2], "starts": {"HSE06": 1, "r²SCAN": 30}, "largest_force_ev_per_angstrom": 0.032, "relaxed_positions_of_atoms_that_moved_over_0.15_angstrom": {"Hf1": [3.2, 3.26, 6.86], "Hf6": [0.56, 9.85, -0.22], "Hf7": [3.33, 2.23, 3.43], "Hf8": [0.5, 1.19, 1.98], "Hf11": [0.37, 3.26, 4.53], "O19": [1.65, 12.09, 3.53], "O20": [2.38, 2.52, 5.21], "O21": [1.1, 10.15, 1.73], "O23": [10.35, 0.74, 1.35], "O37": [-0.53, 2.63, 2.96], "O39": [10.91, 5.22, 5.72], "O49": [7.14, 4.57, 2.34], "O51": [9.77, 5.26, 2.39], "O53": [1.67, 9.64, 4.69], "O55": [9.36, 0.25, 5.15], "O62": [3.29, 6.07, 2.96], "O64": [1.6, 4.44, 6.92], "O68": [11.07, 6.12, 11.42], "O69": [11.04, 9.16, 3.76], "O71": [4.85, 1.88, 5.98], "O75": [1.93, 3.98, 3.36], "O83": [4.82, 3.39, 2.92], "O85": [4.41, 0.63, 3.75], "O86": [2.55, 1.76, 1.68], "O89": [11.51, 4.12, 0.68], "Si91": [6.43, 3.32, 3.07], "Si99": [9.66, 9.92, 4.02], "Ge108": [1.24, 8.73, 3.05]}}]}